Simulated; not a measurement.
{"formula": "KPbPaS4", "space_group": "Imma", "property": "relaxed structure and formation energy", "method": {"name": "r²SCAN+rVV10", "program": "dft", "known_error": "On compounds of Pa to Cm in our tests, with or without rVV10, it missed over 50 measured formation enthalpies by 0.07 to 0.08 eV per atom and 147 volumes by 2.2% on average. Its competing phases and elements may have used any of our builds. Put on one zero, their energies agreed within 0.13 meV per atom in nine of ten, but about one magnetic run in fifty ended in another state."}, "notes": ["DFT took every step of the relaxation. No distortion of lower symmetry was looked for, except any that an order of spins or orbitals brings, so the crystal may be unstable against one.", "The values with spin–orbit coupling rest on a further run, with no atom moved. All the others leave it out. With Pa to Cm we haven't tested the coupling's effect on the formation energy against measurement, and it can differ much between functionals and between programs.", "The hull is built from a list of measured and predicted phases of these elements, in the same method. Most of those were relaxed by a learned potential and then loosely by DFT, which in a few left the potential's cell as it was.", "In our tests the cohesive energies of Th to Cm missed by up to 1 eV per atom.", "Without spin–orbit coupling, which lowers free atoms of Tl, Pb, Bi and Po, the cohesive energy is too high.", "A label such as S1 counts that element's sites, in the structure's order.", "The formation energy is relative to bcc K, fcc Pb, tetragonal Pa and orthorhombic S₈.", "Our list of phases has no other structure of this formula, so none was compared.", "Few compounds of Pa have been made, so a missing competing phase is likelier than usual.", "Protactinium has no stable isotope, so this crystal is radioactive.", "Without spin–orbit coupling, the gap in r²SCAN+rVV10 of a compound of Pb, Bi or Po can be far wider than the real one, as it is in PbTe and Bi₂Te₃.", "With spin–orbit coupling a gap in r²SCAN+rVV10 is usually too narrow, so it needn't be nearer the real one than the gap without."], "caution": "Some of these results are doubtful; see the notes after them.", "structure": {"cell": {"a": 8.271, "b": 8.551, "c": 12.255}, "sites": [["K", "4e", 0, 0.25, 0.6254], ["Pb", "4a", 0, 0, 0], ["Pa", "4c", 0.25, 0.25, 0.25], ["S", "8h", 0, 0.0468, 0.2414], ["S", "8i", 0.2376, 0.25, 0.0403]], "relaxed_in": "r²SCAN+rVV10", "before_relaxation": {"source": "a calculated one from the Alexandria database", "space_group": "Imma", "cell": {"a": 8.358, "b": 8.764, "c": 12.195}, "sites": [["K", "4e", 0, 0.25, 0.6271], ["Pb", "4a", 0, 0, 0], ["Pa", "4c", 0.25, 0.25, 0.25], ["S", "8h", 0, 0.0525, 0.2445], ["S", "8i", 0.2336, 0.25, 0.0387]]}}, "values": {"formation_energy_eV_per_atom": -1.416, "energy_above_hull_meV_per_atom": 51, "cohesive_energy_eV_per_atom": 4.73, "band_gap_eV": 1.77, "gap_is_direct": false, "least_direct_gap_eV": 1.8, "density_g_per_cm3": 4.64, "volume_Å3_per_atom": 30.95, "magnetic_order": "none", "formation_energy_with_spin_orbit_eV_per_atom": -1.387, "band_gap_with_spin_orbit_eV": 1.53, "least_direct_gap_with_spin_orbit_eV": 1.54, "dimensions_of_bonding": 3, "is_polar": false, "nearest_neighbours_Å": {"Pa–S": 2.57, "Pb–S": 2.95, "K–S": 2.97}, "neighbours": {"K": "4 S (2 at 2.97 and 2 at 3.02 Å) [KS₄ tetrahedron, angles 94 to 115°]", "Pb": "6 S (4 at 2.95 and 2 at 2.99 Å) [PbS₆ octahedron, angles 75 to 105°]", "Pa": "6 S (2 at 2.57 and 4 at 2.70 Å) [PaS₆ octahedron, angles 80 to 100°]", "S1": "2 Pa at 2.70 Å (100° apart), 1 Pb at 2.99 Å and 1 K at 3.02 Å", "S2": "1 Pa at 2.57 Å, 2 Pb at 2.95 Å and 1 K at 2.97 Å"}, "lowest_mixture_of_other_formulas": [{"formula": "KPaS3", "space_group": "R-3", "share_of_atoms": 0.714, "formation_energy_eV_per_atom": -1.785, "structure_is_by_analogy": true}, {"formula": "PbS", "space_group": "Fm-3m", "share_of_atoms": 0.286, "formation_energy_eV_per_atom": -0.671, "structure_is_from": "the Materials Project"}], "energy_above_that_mixture_meV_per_atom": 51}, "notes_on_the_results": {"notes": ["Through its 6 S, Pb shares edges with 2 Pb and 4 Pa. Through its 6 S, Pa shares edges with 4 Pb and 2 Pa. That count leaves out K.", "Started from a learned potential's guess instead, DFT relaxes the crystal into another form, which isn't clearly lower.", "No moments survive from a start with parallel spins.", "The band gap is indirect, from the zone-boundary point k = (0, 0.5, 0.5) to Γ. The least direct gap lies at the zone-boundary point k = (0, 0.5, 0.5). Here k is in the reciprocal axes of the conventional cell."]}, "run_times": {"relaxation_and_ground_state": ["The learned potential PET-MAD, first guess at the structure, which DFT may not use (14 atoms): 20 s on 4 vCPUs (AMD EPYC).", "r²SCAN+rVV10 single point, 4 runs (14 atoms): from 8 s (16 k-points) to 26 s (3×3×3 k-mesh, spin-polarised) on 4 vCPUs (Intel Xeon), summing to 79 s.", "r²SCAN+rVV10 single point (14 atoms, 5×5×5 k-mesh): 11 s on 16 vCPUs (Intel Xeon).", "r²SCAN+rVV10 relaxation, 2 runs (14 atoms, 3×3×3 k-mesh): 12 s (7 steps) and 13 s (6 steps) on 16 vCPUs (Intel Xeon).", "r²SCAN+rVV10 relaxation (14 atoms, 16 k-points, 5 steps): 26 s on 4 vCPUs (Intel Xeon).", "r²SCAN+rVV10 single point with band energies, 4 runs (14 atoms, 3×3×3 k-mesh): from 5 s (bands at 55 k-points) to 8 s (bands at 22 k-points) on 16 vCPUs, summing to 23 s.", "r²SCAN+rVV10+SOC single point with band energies, 2 runs (14 atoms, 16 k-points): 7 s (bands at 10 k-points) and 24 s (with a search for the band edges over many further k-points) on 16 vCPUs.", "Together these used 32 vCPU-minutes."]}}